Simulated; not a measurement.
{"material": "I4/mmm In(110) on Pnma CaH₂(100)", "family": "metals on semiconductors and insulators", "design": {"substrate": "CaH2", "film": "In", "fit": 1}, "method": "One abrupt interface between two stoichiometric slabs in vacuum, at 0 K, with the film strained to the substrate. Indices are on the axes of each space group's standard setting. Each crystal was relaxed beforehand in r²SCAN+rVV10 in VASP. The learned potential PET-MAD ranked its faces and endings, and with D3 chose the arrangement, and but for magnetic metals and some other magnets set the film's thinning and inner displacements and each slab's far face, which DFT holds as they are. r²SCAN+rVV10 in our DFT code (PAW, 480 eV, dipole correction) relaxed up to 6 Å on each side of the interface, and the same atoms of each slab alone, for up to three pairs of endings. The values are those of the pair with the highest work of separation less the cost of its two cuts, which is the potential's less what the bare slabs gain in DFT. Band edges are those of the unstrained bulk crystals in HSE06, plus any spin–orbit shift from r²SCAN in VASP, lined up by the atoms' potentials in each slab's middle, and followed to the interface along any field there.", "check_against_measurements": {"summary": "The barriers were compared with published measurements on 249 pairs, whatever face was measured and with a pair's two barriers related by its measured gap, and were 0.45 eV off for electrons and 0.53 for holes (root mean square), with the largest misses on wide gaps. Their differences between two substrates under one metal beat predicting none, though for electrons only narrowly without the gaps of over 5 eV, but those between two metals on one substrate didn't: they were 0.44 eV off against 0.38, though 70% of those measured at 0.2 eV or more had the right sign. The works were compared with those of 62 pairs, mostly from liquid drops on ceramics or glass and then raised by 28% (the median by which the solid metals' calculated surface energies exceed their liquids' measured surface tensions), and were 0.76 J/m² too high on average, most of all on nitrides, SiC and diamond, and their differences were worse than predicting none (1.04 against 0.54 J/m²). The dipole is unchecked. Where two metals' barriers were calculated to differ by 0.65 eV or more, the measured difference was typically a third of that, so a ranking of metals is the calculation's, and may not hold in real contacts. The 25 electron barriers that were calculated at 0.6 eV or less, with 1.5 eV or more for holes, were 0.5 eV too low on average. About a fifth of the library was added after this comparison: most of its magnets, ordered alloys and semimetals, every crystal of over 24 atoms, and those with Pr, Nd or a noble gas. Eleven electron barriers with those metals, seven of them Cr's, were then 0.77 eV off, or 0.43 without Cr on BN, which was 2.2 eV too low. Three more were stopped unfinished.", "properties": {"electron barrier": {"bar": "missed, with an error in a change of substrate of 0.63 eV, against a bar of 0.40 and 1.31 for predicting no change", "least_change_taken_as_resolved": "0.65 eV"}, "hole barrier": {"bar": "missed, with an error in a change of substrate of 0.80 eV, against a bar of 0.40 and 1.71 for predicting no change", "least_change_taken_as_resolved": "0.8 eV"}}, "failed": {"a barrier's change between two metals on one substrate": "an error of 0.44 eV, against a bar of 0.40 and 0.38 for predicting no change", "work of separation": "an error in a change of 1.04 J/m², against a bar of 0.45 and 0.54 for predicting no change"}}, "warnings": ["Nothing tests how far the two crystals would react in time, or whether this interface could be grown. Other faces, endings or oxygen contents can give very different values."], "caution": "Some of these results are doubtful; see the notes after them.", "substrate": {"formula": "CaH2", "space_group": "Pnma", "face": "(100)", "cells_in_the_ending": 1, "outer_planes_before_relaxing": "H, H at 0.7 Å, Ca₂ at 1.3 Å, H at 1.9 Å", "on_the_relaxed_bare_face": "each element's outermost atom lies at a depth of 0.0 Å for H and 0.8 Å for Ca", "hse06_gap_eV": 4.13, "r2scan_rvv10_gap_without_spin_orbit_coupling_eV": 3.54, "spin_orbit_coupling_included": false, "bare_ionisation_energy_eV": 5.94, "bare_electron_affinity_eV": 1.81}, "film": {"formula": "In", "space_group": "I4/mmm", "face": "(110)", "cells_in_the_ending": 1, "outer_planes_before_relaxing": "In, In at 2.3 Å", "note": "The lattice lengths are the unstrained crystal's, and the bare levels the strained film's.", "bare_work_function_eV": 3.95}, "fit": "9 cells of In(110) on 4 of CaH₂(100), with [1-1-1] along [021], in 95.8 Å² and 213 atoms; the film is strained by +0.1% and −3.6% in the plane and +4.0% along its normal", "values": {"electron_barrier_eV": 1.76, "hole_barrier_eV": 2.37, "work_of_separation_J_per_m2": 0.51, "shortest_distance_across_A": 1.99, "interface_dipole_eV": 0.38}, "standard_errors": {}, "definitions": {"electron_barrier_eV": "The substrate's conduction edge less the Fermi level.", "hole_barrier_eV": "The Fermi level less the substrate's valence edge.", "work_of_separation_J_per_m2": "The energy to part the interface into two relaxed slabs, with the film still strained.", "shortest_distance_across_A": "The shortest distance between an atom of the substrate and one of the film.", "interface_dipole_eV": "How far joining raises the film's levels against the substrate's, from where a common vacuum level puts them."}, "search": ["the learned potential PET-MAD, with D3's dispersion, relaxed 32 placings, and has a work of separation of 0.60 J/m² for this one", "CaH₂ ends, before relaxing and in one cell of its face, in H, H at 0.7 Å, Ca₂ at 1.3 Å, H at 1.9 Å"], "other_endings": [], "bonding": "shortest distance across 1.99 Å (In–H, the film's atom first); contacts within 1.17 times their covalent radii and 0.7 Å of both atoms' shortest: In–H 1.0 per nm² at 1.99 Å, In–Ca 8.3 per nm² at 3.54–3.72 Å", "structure": {"cell_A": [[7.086, 6.763, 0.0], [-7.086, 6.763, 0.0], [0.0, 0.0, 44.8]], "symbols": "H H Ca Ca H H H H Ca Ca H H H H Ca Ca H H H H Ca Ca H H H H Ca Ca H H H H Ca Ca H H H H Ca Ca H H H H Ca Ca H H H H Ca Ca H H H H Ca Ca H H H H Ca Ca H H H H Ca Ca H H H H Ca Ca H H H H Ca Ca H H H H Ca Ca H H H H Ca Ca H H H H Ca Ca H H H H Ca Ca H H H H Ca Ca H H H H Ca Ca H H H H Ca Ca H H H H Ca Ca H H H H Ca Ca H H H H Ca Ca H H H H Ca Ca H H H H Ca Ca H H H H Ca Ca H H H H Ca Ca H H In In In In In In In In In In In In In In In In In In In In In In In In In In In In In In In In In In In In In In In In In In In In In", "substrate_atoms": 168, "positions_from_the_learned_potential_A": [[-0.88, 12.29, 6.74], [-0.89, 9.54, 6.97], [4.43, 4.23, 7.58], [-0.89, 7.48, 7.92], [4.43, 6.34, 8.47], [-2.66, 8.96, 9.07], [-0.89, 11.36, 9.41], [-0.89, 7.25, 10.15], [4.43, 5.99, 10.67], [-0.89, 9.4, 10.76], [-2.66, 10.62, 11.37], [-2.66, 7.95, 12.03], [-0.89, 12.34, 12.34], [-0.89, 9.66, 13.03], [-2.66, 10.9, 13.59], [-0.89, 7.52, 13.72], [4.43, 6.28, 14.28], [-2.66, 8.96, 14.97], [-0.89, 11.33, 15.28], [-0.89, 7.25, 15.97], [4.43, 6.0, 16.54], [-0.89, 9.39, 16.66], [-2.66, 10.63, 17.22], [-2.66, 7.95, 17.91], [-0.89, 12.34, 18.23], [-0.89, 9.66, 18.91], [-2.66, 10.9, 19.48], [-0.89, 7.52, 19.6], [4.43, 6.28, 20.17], [-2.66, 8.96, 20.85], [-0.89, 11.33, 21.17], [-0.89, 7.24, 21.86], [4.43, 6.01, 22.42], [-0.9, 9.39, 22.5], [-2.67, 10.63, 23.08], [-2.66, 7.99, 23.73], [-0.88, 12.31, 24.07], [-0.9, 9.7, 24.75], [-2.65, 10.89, 25.32], [-0.88, 7.54, 25.4], [4.38, 6.25, 25.89], [-2.62, 8.72, 26.45], [2.66, 5.53, 6.74], [2.66, 2.77, 6.97], [0.89, 4.23, 7.58], [-4.43, 7.48, 7.92], [0.89, 6.34, 8.47], [0.89, 2.2, 9.07], [2.66, 4.6, 9.41], [-4.43, 7.25, 10.15], [0.88, 5.99, 10.67], [2.66, 2.64, 10.76], [0.89, 3.86, 11.37], [0.89, 1.19, 12.03], [2.66, 5.57, 12.34], [2.66, 2.89, 13.03], [0.89, 4.14, 13.59], [-4.43, 7.52, 13.72], [0.89, 6.28, 14.28], [0.89, 2.19, 14.97], [2.66, 4.57, 15.28], [-4.43, 7.25, 15.97], [0.89, 6.0, 16.54], [2.66, 2.62, 16.66], [0.89, 3.87, 17.22], [0.89, 1.19, 17.91], [2.66, 5.57, 18.23], [2.66, 2.89, 18.91], [0.89, 4.14, 19.48], [-4.43, 7.52, 19.6], [0.89, 6.28, 20.17], [0.89, 2.19, 20.85], [2.66, 4.57, 21.17], [-4.42, 7.24, 21.85], [0.88, 5.98, 22.41], [2.65, 2.61, 22.54], [0.89, 3.84, 23.11], [0.89, 1.22, 23.75], [2.59, 5.54, 24.1], [2.66, 2.91, 24.83], [0.88, 4.11, 25.36], [-4.41, 7.48, 25.49], [0.89, 6.26, 26.07], [0.88, 1.96, 26.46], [-4.43, 5.53, 6.74], [2.66, 9.54, 6.97], [0.89, 10.99, 7.58], [2.66, 7.48, 7.92], [-6.2, 6.34, 8.47], [0.89, 8.96, 9.07], [-4.43, 4.6, 9.41], [2.66, 7.25, 10.15], [-6.2, 5.99, 10.67], [2.66, 9.4, 10.76], [0.89, 10.62, 11.37], [0.89, 7.95, 12.03], [-4.43, 5.57, 12.34], [2.66, 9.66, 13.03], [0.89, 10.9, 13.59], [2.66, 7.52, 13.72], [-6.2, 6.28, 14.28], [0.89, 8.96, 14.97], [-4.43, 4.57, 15.28], [2.66, 7.25, 15.97], [-6.2, 6.0, 16.54], [2.66, 9.39, 16.66], [0.89, 10.63, 17.22], [0.89, 7.95, 17.91], [-4.43, 5.57, 18.23], [2.66, 9.66, 18.91], [0.89, 10.9, 19.48], [2.66, 7.52, 19.6], [-6.2, 6.28, 20.17], [0.89, 8.96, 20.85], [-4.43, 4.57, 21.17], [2.66, 7.24, 21.86], [-6.2, 6.02, 22.41], [2.66, 9.39, 22.5], [0.88, 10.63, 23.02], [0.88, 7.95, 23.74], [-4.44, 5.55, 24.07], [2.66, 9.7, 24.74], [0.88, 10.95, 25.23], [2.65, 7.54, 25.4], [-6.2, 6.25, 25.95], [0.88, 8.86, 26.24], [-0.88, 5.53, 6.74], [-0.89, 2.77, 6.97], [-2.66, 4.23, 7.58], [6.2, 7.48, 7.92], [-2.66, 6.34, 8.47], [4.43, 8.96, 9.07], [-0.89, 4.6, 9.41], [6.2, 7.25, 10.15], [-2.66, 5.99, 10.67], [-0.89, 2.64, 10.76], [-2.66, 3.86, 11.37], [4.43, 7.95, 12.03], [-0.89, 5.57, 12.34], [-0.89, 2.89, 13.03], [-2.66, 4.14, 13.59], [6.2, 7.52, 13.72], [-2.66, 6.28, 14.28], [4.43, 8.96, 14.97], [-0.89, 4.57, 15.28], [6.2, 7.25, 15.97], [-2.66, 6.0, 16.54], [-0.89, 2.62, 16.66], [-2.66, 3.87, 17.22], [4.43, 7.95, 17.91], [-0.89, 5.57, 18.23], [-0.89, 2.89, 18.91], [-2.66, 4.14, 19.48], [6.2, 7.52, 19.6], [-2.66, 6.28, 20.17], [4.43, 8.96, 20.85], [-0.89, 4.57, 21.17], [6.19, 7.24, 21.85], [-2.66, 6.01, 22.42], [-0.88, 2.61, 22.54], [-2.65, 3.87, 23.08], [4.43, 7.99, 23.74], [-0.82, 5.54, 24.1], [-0.89, 2.92, 24.83], [-2.67, 4.12, 25.32], [6.18, 7.48, 25.49], [-2.6, 6.24, 25.88], [4.39, 8.73, 26.44], [-3.83, 6.55, 38.06], [-3.83, 8.8, 35.66], [-3.83, 6.55, 33.27], [-4.03, 8.76, 30.82], [-4.4, 5.18, 28.16], [-1.47, 8.8, 38.06], [-1.46, 11.05, 35.66], [-1.46, 8.81, 33.27], [-1.51, 11.09, 31.05], [-2.11, 8.82, 28.4], [0.9, 11.06, 38.06], [-6.19, 6.55, 35.66], [0.9, 11.06, 33.27], [-6.2, 6.48, 30.34], [0.89, 9.37, 28.15], [0.9, 2.04, 38.06], [0.9, 4.29, 35.66], [0.9, 2.04, 33.27], [0.91, 4.47, 30.99], [0.86, 2.2, 28.45], [3.26, 4.29, 38.06], [3.26, 6.55, 35.66], [3.26, 4.3, 33.27], [3.43, 6.69, 30.63], [3.06, 4.41, 28.52], [5.62, 6.55, 38.06], [-1.46, 2.04, 35.66], [5.62, 6.55, 33.27], [-1.28, 2.03, 30.85], [-0.93, 11.93, 28.17], [-1.47, 4.29, 38.06], [-1.46, 6.55, 35.66], [-1.46, 4.3, 33.27], [-1.61, 6.68, 30.67], [-1.31, 4.44, 28.52], [0.9, 6.55, 38.06], [0.9, 8.8, 35.66], [0.9, 6.55, 33.27], [0.91, 8.68, 31.05], [0.89, 6.38, 28.25], [3.26, 8.8, 38.06], [-3.83, 4.29, 35.66], [3.26, 8.81, 33.27], [-3.79, 4.33, 31.03], [3.89, 8.82, 28.39]], "relaxed_positions_A": [[-0.88, 12.29, 6.74], [-0.89, 9.54, 6.97], [4.43, 4.23, 7.58], [-0.89, 7.48, 7.92], [4.43, 6.34, 8.47], [-2.66, 8.96, 9.07], [-0.89, 11.36, 9.41], [-0.89, 7.25, 10.15], [4.43, 5.99, 10.67], [-0.89, 9.4, 10.76], [-2.66, 10.62, 11.37], [-2.66, 7.95, 12.03], [-0.89, 12.34, 12.34], [-0.89, 9.66, 13.03], [-2.66, 10.9, 13.59], [-0.89, 7.52, 13.72], [4.43, 6.28, 14.28], [-2.66, 8.96, 14.97], [-0.89, 11.33, 15.28], [-0.89, 7.25, 15.97], [4.43, 6.0, 16.54], [-0.89, 9.39, 16.66], [-2.66, 10.63, 17.22], [-2.66, 7.95, 17.91], [-0.89, 12.34, 18.23], [-0.89, 9.66, 18.91], [-2.66, 10.9, 19.48], [-0.89, 7.52, 19.6], [4.43, 6.28, 20.17], [-2.66, 8.96, 20.85], [-0.89, 11.33, 21.17], [-0.89, 7.25, 21.86], [4.43, 6.02, 22.42], [-0.89, 9.41, 22.5], [-2.67, 10.64, 23.1], [-2.66, 8.0, 23.73], [-0.86, 12.32, 24.07], [-0.89, 9.72, 24.76], [-2.65, 10.88, 25.35], [-0.89, 7.55, 25.38], [4.39, 6.25, 25.82], [-2.61, 8.72, 26.41], [2.66, 5.53, 6.74], [2.66, 2.77, 6.97], [0.89, 4.23, 7.58], [-4.43, 7.48, 7.92], [0.89, 6.34, 8.47], [0.89, 2.2, 9.07], [2.66, 4.6, 9.41], [-4.43, 7.25, 10.15], [0.88, 5.99, 10.67], [2.66, 2.64, 10.76], [0.89, 3.86, 11.37], [0.89, 1.19, 12.03], [2.66, 5.57, 12.34], [2.66, 2.89, 13.03], [0.89, 4.14, 13.59], [-4.43, 7.52, 13.72], [0.89, 6.28, 14.28], [0.89, 2.19, 14.97], [2.66, 4.57, 15.28], [-4.43, 7.25, 15.97], [0.89, 6.0, 16.54], [2.66, 2.62, 16.66], [0.89, 3.87, 17.22], [0.89, 1.19, 17.91], [2.66, 5.57, 18.23], [2.66, 2.89, 18.91], [0.89, 4.14, 19.48], [-4.43, 7.52, 19.6], [0.89, 6.28, 20.17], [0.89, 2.19, 20.85], [2.66, 4.57, 21.17], [-4.42, 7.26, 21.84], [0.89, 6.0, 22.41], [2.66, 2.63, 22.54], [0.89, 3.85, 23.11], [0.89, 1.22, 23.75], [2.58, 5.55, 24.11], [2.66, 2.93, 24.84], [0.89, 4.1, 25.35], [-4.42, 7.51, 25.48], [0.88, 6.27, 26.03], [0.88, 1.96, 26.39], [-4.43, 5.53, 6.74], [2.66, 9.54, 6.97], [0.89, 10.99, 7.58], [2.66, 7.48, 7.92], [-6.2, 6.34, 8.47], [0.89, 8.96, 9.07], [-4.43, 4.6, 9.41], [2.66, 7.25, 10.15], [-6.2, 5.99, 10.67], [2.66, 9.4, 10.76], [0.89, 10.62, 11.37], [0.89, 7.95, 12.03], [-4.43, 5.57, 12.34], [2.66, 9.66, 13.03], [0.89, 10.9, 13.59], [2.66, 7.52, 13.72], [-6.2, 6.28, 14.28], [0.89, 8.96, 14.97], [-4.43, 4.57, 15.28], [2.66, 7.25, 15.97], [-6.2, 6.0, 16.54], [2.66, 9.39, 16.66], [0.89, 10.63, 17.22], [0.89, 7.95, 17.91], [-4.43, 5.57, 18.23], [2.66, 9.66, 18.91], [0.89, 10.9, 19.48], [2.66, 7.52, 19.6], [-6.2, 6.28, 20.17], [0.89, 8.96, 20.85], [-4.43, 4.57, 21.17], [2.66, 7.25, 21.86], [-6.2, 6.03, 22.39], [2.66, 9.41, 22.5], [0.88, 10.64, 23.02], [0.89, 7.97, 23.73], [-4.46, 5.56, 24.07], [2.66, 9.72, 24.76], [0.88, 10.96, 25.22], [2.66, 7.55, 25.38], [-6.2, 6.25, 25.95], [0.89, 8.88, 26.22], [-0.88, 5.53, 6.74], [-0.89, 2.77, 6.97], [-2.66, 4.23, 7.58], [6.2, 7.48, 7.92], [-2.66, 6.34, 8.47], [4.43, 8.96, 9.07], [-0.89, 4.6, 9.41], [6.2, 7.25, 10.15], [-2.66, 5.99, 10.67], [-0.89, 2.64, 10.76], [-2.66, 3.86, 11.37], [4.43, 7.95, 12.03], [-0.89, 5.57, 12.34], [-0.89, 2.89, 13.03], [-2.66, 4.14, 13.59], [6.2, 7.52, 13.72], [-2.66, 6.28, 14.28], [4.43, 8.96, 14.97], [-0.89, 4.57, 15.28], [6.2, 7.25, 15.97], [-2.66, 6.0, 16.54], [-0.89, 2.62, 16.66], [-2.66, 3.87, 17.22], [4.43, 7.95, 17.91], [-0.89, 5.57, 18.23], [-0.89, 2.89, 18.91], [-2.66, 4.14, 19.48], [6.2, 7.52, 19.6], [-2.66, 6.28, 20.17], [4.43, 8.96, 20.85], [-0.89, 4.57, 21.17], [6.19, 7.26, 21.84], [-2.66, 6.02, 22.42], [-0.88, 2.63, 22.54], [-2.65, 3.88, 23.1], [4.43, 8.0, 23.73], [-0.81, 5.55, 24.11], [-0.89, 2.93, 24.84], [-2.67, 4.11, 25.35], [6.19, 7.51, 25.47], [-2.62, 6.25, 25.82], [4.38, 8.72, 26.4], [-3.83, 6.53, 38.32], [-3.83, 8.78, 35.92], [-3.83, 6.53, 33.53], [-3.98, 8.79, 31.01], [-4.4, 5.29, 28.26], [-1.47, 8.78, 38.32], [-1.47, 11.03, 35.92], [-1.47, 8.79, 33.53], [-1.51, 11.04, 31.16], [-2.09, 8.67, 28.43], [0.89, 11.04, 38.32], [-6.19, 6.53, 35.92], [0.9, 11.04, 33.53], [-6.19, 6.42, 30.62], [0.89, 9.4, 28.14], [0.89, 2.02, 38.32], [0.89, 4.27, 35.92], [0.9, 2.02, 33.53], [0.9, 4.43, 31.08], [0.87, 2.06, 28.45], [3.26, 4.27, 38.32], [3.26, 6.53, 35.92], [3.26, 4.28, 33.53], [3.39, 6.59, 30.95], [3.1, 4.35, 28.61], [5.62, 6.53, 38.32], [-1.47, 2.02, 35.92], [5.62, 6.53, 33.53], [-1.32, 2.03, 31.02], [-0.93, 12.07, 28.26], [-1.47, 4.27, 38.32], [-1.47, 6.53, 35.92], [-1.47, 4.28, 33.53], [-1.58, 6.6, 30.96], [-1.35, 4.36, 28.62], [0.89, 6.53, 38.32], [0.89, 8.78, 35.92], [0.9, 6.53, 33.53], [0.91, 8.73, 31.14], [0.88, 6.35, 28.22], [3.26, 8.78, 38.32], [-3.83, 4.27, 35.92], [3.26, 8.79, 33.53], [-3.77, 4.28, 31.16], [3.88, 8.65, 28.42]], "largest_force_eV_per_A": 0.077}, "notes_on_the_results": {"known_limit": "Against measurements of liquid metals on crystals with a gap, this method's works of separation did worse than predicting no change. They are those of ideal, clean faces, and can be many times the measured ones, above all on diamond, SiC and nitrides. ", "warnings": ["The joined cell has rearranged, moving an atom of In in In by 1.7 Å, and another search could end elsewhere.", "The calculated cell of In differs in shape from its measured one by over 5%, so the fit and the strains may not be the real crystal's."]}, "run_times": ["structure search with the learned potential PET-MAD and D3 (213 atoms): 322 s on 16 vCPUs (AMD EPYC).", "r²SCAN+rVV10 potentials and edges of a bulk crystal in our DFT code (12 atoms): 4 s on 16 vCPUs (AMD EPYC).", "HSE06 band edges of a bulk crystal in our DFT code (12 atoms): 5 s on 16 vCPUs (AMD EPYC).", "r²SCAN+rVV10 relaxation of a slab in our DFT code, 3 runs (45 to 213 atoms): 43 to 349 s each on 16 vCPUs (AMD EPYC).", "r²SCAN+rVV10 single point of a slab in our DFT code, 3 runs (45 to 213 atoms): 58 to 359 s each on 16 vCPUs (AMD EPYC, Intel Xeon)."]}